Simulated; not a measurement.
{"formula": "GeTe", "space_group": "R3m", "property": "the thermal expansion, the Grüneisen parameter, and the volume and bulk modulus when warm", "method": {"name": "quasi-harmonic phonons, starting from the crystal as relaxed in r²SCAN+rVV10", "program": "The DFT code; the learned potential PET-OMAD; the learned potential PET-MAD; the learned potential PET-OMat", "settings": {"functional": "r2SCAN", "axes": false}, "run_in": "r²SCAN+rVV10", "by_quantity": ["bulk modulus: r²SCAN+rVV10, Reuss's bound at 300 K", "Grüneisen parameter: r²SCAN+rVV10, quasi-harmonic to first order, at 300 K", "heat capacity: r²SCAN+rVV10, quasi-harmonic to first order, at constant pressure, with the electrons' part, if any, at 300 K", "linear thermal expansion: r²SCAN+rVV10, quasi-harmonic to first order, at 300 K; a mean over directions", "mean linear thermal expansion: r²SCAN+rVV10, quasi-harmonic to first order; a mean over directions"], "in_general": "Phonons at a few wavevectors are calculated with the crystal pulled and pushed, after relaxing it in the chosen functional. Grüneisen's relation gives the expansion, at the volume of 0 K. Further anharmonicity and magnetic disorder are left out. For 50 simple crystals at 300 K, PBEsol and r²SCAN were typically 5–10% off measurement, and one time in ten a quarter off (Adachi, 2009; Corruccini and Gniewek, 1961; others). The DFT code gives the forces and stresses. Our own scripts take the compliance and the phonons by finite differences, and sum over the modes. Learned potentials, on structures that they relaxed, usually guide the choice of wavevectors and swelling.", "caveats": ["Learned potentials only chose its wavevectors and screened its stability.", "Here the full approximation takes each frequency as a straight line in the strain. In our test on seven cubic crystals, a fifth to a third of its rise over the first-order value came from that simplification.", "This first-order formula was chosen here over the full quasi-harmonic one because it matched measured expansions better, and this crystal may have been among those compared."]}, "caution": "Some of these results are doubtful; see the notes after them.", "values": {"mean_linear_thermal_expansion_at_300_K_by_r²SCAN+rVV10_in_10⁻⁶/K": 13.9, "mean_linear_thermal_expansion_from_300_to_1000_K_by_r²SCAN+rVV10_in_10⁻⁶/K": 14.0, "mean_Grüneisen_parameter_at_300_K_by_r²SCAN+rVV10": 0.94, "thermal_pressure_coefficient_at_300_K_by_r²SCAN+rVV10_in_MPa/K": 1.4, "Reuss_bulk_modulus_at_300_K_by_r²SCAN+rVV10_in_GPa": "31.0 (and 34.0 at 0 K without vibrations)", "heat_capacity_at_constant_pressure_at_300_K_by_r²SCAN+rVV10_in_J/(K·mol_of_atoms)": 24.6, "volume_at_300_K_with_vibrations_by_r²SCAN+rVV10_in_Å³_per_atom": "27.51 (and 27.16 without them)", "mean_linear_thermal_expansion_at_300_K_in_the_full_quasi-harmonic_approximation_by_r²SCAN+rVV10_in_10⁻⁶/K": 15.9, "share_of_the_positive_part_of_the_expansion_at_300_K_that_modes_with_a_negative_Grüneisen_parameter_cancel_by_r²SCAN+rVV10_in_%": 4}, "structure": {"cell": {"a": 4.172, "c": 10.81}, "sites": [["Ge", "3a", 0, 0, 0], ["Te", "3a", 0, 0, 0.4677]], "relaxed_in": "r²SCAN+rVV10", "starting_structure": "a calculated one from the Materials Project"}, "notes_on_the_results": {"notes": ["Thermal expansion, quasi-harmonic to first order, in the DFT code with r²SCAN+rVV10. The phonons are frozen waves at 10 special wavevectors, in supercells of up to 16 atoms, with the crystal pulled and pushed by up to 0.8%. As a check, a set that samples the zone more coarsely (9 special wavevectors, in supercells of up to 8 atoms) gives a mean coefficient of 13.7 × 10⁻⁶/K and a mean Grüneisen parameter of 0.93. Both sets were chosen by the learned potentials PET-OMAD and PET-MAD, which give 8.6 and 19.6 × 10⁻⁶/K for the mean coefficient, on structures that the potentials relaxed and DFT didn't.", "At 300 K the mean linear coefficient is 13.9 × 10⁻⁶/K. The mean coefficient is 12.8 at 100 K, 13.7 at 200 K, 14.0 at 400 K, 14.0 at 500 K, 14.0 at 700 K and 14.1 at 1000 K, and averages 14.0 from 300 to 1000 K. By 1300 K its mean length has changed by over 1.7%, beyond which this first-order theory isn't trusted. At face value, and if the crystal stays solid, it gives 14.1 at 1300 K. The modes and the stiffness are kept as at 0 K, so a real crystal's coefficient usually rises further when hot.", "At 300 K the coefficient is the mean Grüneisen parameter, 0.94, times the heat capacity, 1.49 J/(K cm³), over three times the bulk modulus, 33.5 GPa by Reuss's bound, all at the volume that zero-point motion gives at 0 K. The first two multiply to the thermal pressure coefficient, by which the pressure rises at fixed volume: 1.40 MPa/K. The full quasi-harmonic approximation, which lets the crystal soften as it swells, gives 15.9 × 10⁻⁶/K, and in insulators tends to overshoot. Here the full approximation takes each frequency as a straight line in the strain. In our test on seven cubic crystals, a fifth to a third of its rise over the first-order value came from that simplification.", "The lowest third of the modes, at 61 cm⁻¹ on average and with 60% of their kinetic energy on Te, have a Grüneisen parameter of 1.88, and add 9.4 × 10⁻⁶/K to the mean coefficient. For the middle third (103 cm⁻¹, 53% on Te) those are 0.81 and 4.0, and for the highest (151 cm⁻¹, 63% on Ge) 0.09 and 0.4. In the coarser set of wavevectors the parameters differ from these by up to 0.10, and the frequencies by up to 1%. Modes with a negative Grüneisen parameter cancel 4% of what the rest adds. In the coarser set that share is 4%.", "Zero-point motion changes the static crystal's volume by +0.22%, and warming to 300 K by a further +1.07%, which makes 27.51 Å³ per atom. That takes the bulk modulus from the static crystal's 34.0 GPa to 31.0. The heat capacity at 300 K is 24.3 J/(K·mol of atoms) at constant volume, and 24.6 at constant pressure.", "The calculated modes' frequencies follow, in cm⁻¹ at the volume of 0 K, with each one's Grüneisen parameter under an even pressure in brackets. At q = (0, 0, 3/8), which stands for 3.1% of the zone: 2 × 25 (3.40), 32 (3.99), 2 × 116 (−0.74), 175 (−0.06). At q = (0, 0, 9/8), which stands for 3.1% of the zone: 2 × 60 (4.01), 79 (4.01), 2 × 147 (0.18), 185 (0.19). At q = (0, 1/4, 1/8), which stands for 9.4% of the zone: 44 (1.82), 45 (0.60), 83 (1.64), 119 (−0.19), 145 (−0.46), 168 (0.22). At q = (0, 1/4, 7/8), which stands for 9.4% of the zone: 43 (1.85), 51 (1.97), 76 (2.86), 116 (−0.28), 131 (−0.45), 162 (0.00). At q = (1/4, 0, 11/8), which stands for 9.4% of the zone: 59 (2.06), 64 (3.20), 79 (3.27), 128 (−0.01), 138 (0.24), 171 (0.14). At q = (1/4, 0, 5/8), which stands for 9.4% of the zone: 54 (1.41), 65 (2.68), 84 (2.18), 136 (−0.18), 141 (0.34), 176 (0.21). At q = (1/2, 0, 1/8), which stands for 9.4% of the zone: 75 (2.08), 85 (2.54), 94 (1.35), 137 (0.41), 139 (0.28), 176 (0.29). At q = (0, 1/2, 5/8), which stands for 9.4% of the zone: 57 (0.41), 62 (1.47), 83 (0.18), 109 (0.12), 124 (0.18), 147 (−0.50). At q = (1/4, 1/4, 3/8), which stands for 18.8% of the zone: 63 (1.02), 82 (1.94), 90 (1.41), 124 (0.14), 140 (0.15), 163 (0.35). At q = (1/4, 1/4, 9/8), which stands for 18.8% of the zone: 67 (1.54), 72 (0.54), 83 (1.47), 120 (0.45), 129 (−0.14), 155 (0.19). Here q is in the reciprocal axes of the conventional cell.", "In DFT the crystal is stable at the wavevectors that were calculated, near the volume that zero-point motion gives it, and hasn't been tested elsewhere. It is stable throughout the zone in the learned potentials PET-OMAD, PET-MAD and PET-OMat, on structures that the potentials relaxed and DFT didn't. Left out are defects, melting and other changes of phase, and any anharmonicity beyond the modes' shift with strain."]}, "run_times": {"this_calculation": ["The learned potential PET-OMAD, relaxation, and quasi-harmonic phonons in supercells (2-atom unit cell): 20 s on 4 vCPUs (AMD EPYC).", "The learned potential PET-MAD, relaxation, and quasi-harmonic phonons in supercells (2-atom unit cell): 28 s on 4 vCPUs (Intel Xeon).", "The learned potential PET-OMat, relaxation, and quasi-harmonic phonons in supercells (2-atom unit cell): 26 s on 4 vCPUs (Intel Xeon).", "r²SCAN+rVV10 single point, 39 runs: from 4 s (2 atoms, 1,024 k-points) to 3.8 min (16 atoms, 144 k-points) on 4 vCPUs, summing to 42 min.", "r²SCAN+rVV10 single point, 110 runs: from 8 s (8 atoms, 240 k-points) to 75 s (16 atoms, 144 k-points) on 16 vCPUs, summing to 53 min.", "r²SCAN+rVV10 single point, 9 runs (16 atoms): from 4 s (144 k-points) to 4 s (140 k-points) on one H100 GPU, summing to 34 s.", "Together these used 17 vCPU-hours and 34 s of an H100."]}}